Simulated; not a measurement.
{"formula": "As2P", "space_group": "P1", "property": "Bader charges", "method": {"name": "r²SCAN, with Bader's analysis of the density", "program": "our DFT code", "known_error": "In our tests on over 100 crystals, our DFT code's and VASP's mean charges of an element differed by 0.01 e in the median, and by about 0.3 e at most, in perchlorates, where our DFT code's match a calculation with all the electrons."}, "notes": ["A Bader charge is not an oxidation state: in a salt it's usually smaller, and in an alloy it also counts how the atoms share the space.", "Our own script averages the atoms' charges, and gives any maximum of the density on a bond between two like atoms of a non-metal or metalloid to those atoms."], "structure": {"cell": {"a": 5.046, "b": 5.837, "c": 5.847, "alpha": 110.35, "beta": 106.21, "gamma": 107.22}, "sites": [["As", "1a", 0, 0, 0], ["As", "1a", 0.1992, 0.8985, 0.6466], ["As", "1a", 0.4364, 0.4371, 0.3532], ["As", "1a", 0.7426, 0.1939, 0.473], ["P", "1a", 0.2568, 0.5302, 0.6934], ["P", "1a", 0.7166, 0.2312, 0.879]], "relaxed_in": "r²SCAN", "starting_structure": "a calculated one from the Alexandria database"}, "values": {"mean_charges_e": {"As": 0.1, "P": -0.21}, "mean_basin_volumes_Å3": {"As": 23.5, "P": 22.8}}, "ground_state": {"method": "r²SCAN", "program": "our DFT code", "energy_above_hull_meV_per_atom": 65, "magnetic_order": "none"}, "notes_on_the_results": {"notes": ["The remaining notes are on the crystal's structure and ground state.", "Another structure of this formula, one from Alexandria in space group Cm, whose strongest bonds, judged by their lengths, form layers, lies 21 meV per atom below the crystal.", "At its size, the gap in r²SCAN is typically 20 to 40% too narrow, by our tests, and can be under half the real one."]}, "run_times": {"this_property": ["Our DFT code, r²SCAN single point with Bader charges (6 atoms, 336 k-points): 32 s on 4 vCPUs (AMD EPYC)."]}}